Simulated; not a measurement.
{"formula": "MgB2", "space_group": "P6/mmm", "property": "the elastic constants, and the bulk, shear and Young's moduli", "method": {"name": "small strains, starting from the crystal as relaxed in PBE", "program": "our DFT code", "run_in": "PBE", "as_run": ["Our DFT code strained the relaxed crystal, in PBE."], "by_quantity": ["bulk modulus: PBE, Hill's mean"], "in_general": "The cell is strained slightly along each independent direction, its atoms are relaxed, and the elastic constants are read from the stresses, in the ground state's own method and magnetic order. The moduli are Hill's means for a dense polycrystal at 0 K. They say how a perfect crystal gives at first, and nothing of when it yields or breaks. Our DFT code, VASP or ABINIT gives the forces and stresses, and our own scripts fit the constants to them. Outside our DFT code they also relax the atoms, and they correct VASP's stress for its cutoff."}, "notes": ["Our DFT code strained the relaxed crystal, in PBE."], "values": {"bulk_modulus_in_GPa": 148, "shear_modulus_in_GPa": 118, "Young's_modulus_in_GPa": 280}, "structure": {"cell": {"a": 3.074, "c": 3.526}, "sites": [["Mg", "1a", 0, 0, 0], ["B", "2d", "1/3", "2/3", 0.5]], "relaxed_in": "PBE", "starting_structure": "a measured one from the Crystallography Open Database"}, "notes_on_the_results": {"notes": ["Elastic constants in GPa (atoms relaxed under strains of about 2%, x along a and y in the plane of a and b): C₁₁ = 423, C₁₂ = 59.8, C₁₃ = 35.1, C₃₃ = 264, C₄₄ = 70.2.", "A polycrystal, by Hill's mean: bulk modulus 148 GPa, shear modulus 118 GPa, Young's modulus 280 GPa, Poisson's ratio 0.18."]}, "run_times": {"this_calculation": ["Our DFT code, PBE relaxation in a fixed cell for the elastic constants, 2 runs (3 atoms, 12,096 k-points, 1 step): 4 s each on 4 vCPUs (Intel Xeon).", "Our DFT code, PBE relaxation in a fixed cell for the elastic constants, 2 runs (3 atoms, 12,096 k-points): 14 s (3 steps) and 1.9 min (4 steps) on 16 vCPUs (Intel Xeon).", "Together these used 34 vCPU-minutes."]}}